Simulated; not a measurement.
{"formula": "Sr2ZnIn2", "space_group": "Amm2", "property": "plasma frequency and Fermi velocity", "method": {"name": "r²SCAN", "program": "The DFT code and BoltzTraP2 26.3.1", "known_error": "In our tests on 28 metals, its plasma frequencies missed the measured ones by 13% in the median and were mostly too high, most of all in the magnets Fe and FeSn, at 1.7 and 2.6 times the measured."}, "notes": ["BoltzTraP2 interpolated the bands from 616 irreducible k-points. The sums over the Fermi surface are at 300 K, without spin–orbit coupling. The plasma frequency is Drude's, unscreened. All electrons are taken to have one mean free path λ, which isn't calculated. Correlations that make electrons heavier are left out."], "values": {"plasma_frequency_eV": 4.65, "rms_fermi_velocity_1e5_m_per_s": 6.83, "resistivity_times_mean_free_path_1e-16_ohm_m2": 16.5, "lowest_plasma_frequency_eV": 4.07, "highest_plasma_frequency_eV": 5.62, "resistivity_times_mean_free_path_along_best_axis_1e-16_ohm_m2": 11.3, "resistivity_times_mean_free_path_along_worst_axis_1e-16_ohm_m2": 24.8}, "structure": {"cell": {"a": 4.21, "b": 4.748, "c": 14.981}, "sites": [["Sr", "2a", 0, 0, 0], ["Sr", "2a", 0, 0, 0.242], ["Zn", "2b", 0.5, 0, 0.4199], ["In", "2b", 0.5, 0, 0.6155], ["In", "2b", 0.5, 0, 0.8245]], "relaxed_in": "r²SCAN", "starting_structure": "a calculated one from the Alexandria database"}, "ground_state": {"method": "r²SCAN", "program": "dft", "energy_above_hull_meV_per_atom": 78, "magnetic_order": "none"}, "notes_on_the_results": {"notes": ["The plasma frequency is 5.62 eV along a, 4.10 along c and 4.07 along b, with a root mean square of 4.65. On their own k-mesh, these sums have 0.53 states per eV and atom at the Fermi level.", "The resistivity times λ is 11.3 × 10⁻¹⁶ Ω m² along a, 18.8 along b and 24.8 along c, with a harmonic mean of 16.5.", "The remaining notes are on the crystal's structure and ground state.", "Another structure of this formula, one from Alexandria in space group C2/m, lies 51 meV per atom below the crystal."]}, "run_times": {"this_property": ["r²SCAN single point with band energies, 2 runs (5 atoms, 288 k-points): 36 s (bands at 98 k-points) and 42 s (bands at 240 k-points) on 4 vCPUs (Intel Xeon).", "r²SCAN single point with band energies, 3 runs (5 atoms, 288 k-points): from 12 s (bands at 320 k-points) to 21 s (bands at 616 k-points) on 16 vCPUs (Intel Xeon), summing to 47 s.", "BoltzTraP2, band interpolation and Boltzmann transport, 3 runs (5 atoms, 5 bands): from 8 s (240 irreducible k-points) to 9 s (616 irreducible k-points) on 4 vCPUs (Intel Xeon), summing to 26 s.", "Together these used 19 vCPU-minutes."]}}